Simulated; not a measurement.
{"formula": "AgCoS2", "space_group": "P6_3/mmc", "property": "electric field gradients and quadrupole couplings", "method": {"name": "r²SCAN", "program": "dft", "known_error": "In our tests on 74 crystals, 83 quadrupole couplings of various elements lay typically 10% from the measured ones, and within 25% four times in five, though small ones can be far off."}, "notes": ["The gradients are for atoms at rest. Vzz is the tensor's principal value of largest size. A coupling is the size of eQVzz/h, for the isotope's tabulated quadrupole moment Q (Stone, IAEA, INDC(NDS)-0833, 2021).", "The remaining notes are on the crystal's structure and ground state.", "r²SCAN puts Cu's and Ag's filled d levels too high, so such a compound's gap is typically 0.6 to 1.1 eV too narrow, and can close."], "structure": {"cell": {"a": 3.348, "c": 14.136}, "sites": [["Ag", "2c", "1/3", "2/3", 0.25], ["Co", "2a", 0, 0, 0], ["S", "4f", "1/3", "2/3", 0.0813]], "relaxed_in": "r²SCAN", "starting_structure": "a calculated one from the Alexandria database"}, "values": {"sites": {"Ag": {"Vzz_1e21_V_per_m2": -20.4, "asymmetry": 0.0}, "Co": {"Vzz_1e21_V_per_m2": 3.47, "asymmetry": 0.0, "Vzz_axis": "along c", "isotope": "59Co", "quadrupole_coupling_size_MHz": 35.3, "highest_NQR_line_MHz": 7.56}, "S": {"Vzz_1e21_V_per_m2": 3.15, "asymmetry": 0.0, "isotope": "33S", "quadrupole_coupling_size_MHz": 5.29, "highest_NQR_line_MHz": 2.65}}}, "ground_state": {"method": "r²SCAN", "program": "dft", "energy_above_hull_meV_per_atom": 0, "magnetic_order": "none"}, "notes_on_the_results": {"notes": ["By Löwdin's projections, Co's d orbitals hold 7.75 electrons, and dxy + dx²−y² − (dxz + dyz)/2 − dz² is +0.05, with z along the axis of Vzz. These counts move charge from anions to cations, so they compare only between sites with like neighbours, and to about 0.03 electron. A positive imbalance makes Vzz more positive, but uneven p orbitals, which aren't counted, often outweigh it."]}, "run_times": {"this_property": ["r²SCAN single point with electric field gradients (8 atoms, 363 k-points): 7 s on 4 vCPUs (AMD EPYC).", "r²SCAN single point (8 atoms, 363 k-points): 9 s on 4 vCPUs (AMD EPYC).", "Together these used 64 vCPU-seconds."]}}